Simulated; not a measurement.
{"formula": "ScNi4Al8", "space_group": "I4/mmm", "property": "optical response and colour of a metal", "method": {"name": "r²SCAN", "program": "dft", "known_error": "In our tests on 21 metals, its reflectance near 633 nm missed the measured one by 4 percentage points in the median, but by 19 to 28 in copper, TiN and AuAl₂, and in an earlier test by 38 in VN."}, "notes": ["The spectrum is that of independent particles, without local fields or spin–orbit coupling. The free electrons' damping isn't calculated, but taken as 0.1 eV. The transitions between bands are smeared by 0.1 eV, and their lifetimes, which would smooth peaks and dips, are left out.", "A reflectance is a flat surface's at normal incidence, and the colour is that of its mirror reflection in daylight. They and ε are means over polarisations. The film is free-standing and has that mean ε, and the sunlight is AM1.5G. The sphere is far smaller than the wavelength, and a value for a range is a mean over photon energy.", "The lowest plasmon is taken as the first energy at which ε₁ rises through zero with an ε₂ under 2, or under 5 if that zero is sharp. The strongest peak of energy loss can lie far higher. Over 8 eV ε₁ often grazes zero, so the plasmon can be many eV wide, and another zero could have counted. Its energy hasn't been tested against measurement."], "structure": {"cell": {"a": 8.448, "c": 5.016}, "sites": [["Sc", "2a", 0, 0, 0], ["Ni", "8f", 0.25, 0.25, 0.25], ["Al", "8i", 0.3405, 0, 0], ["Al", "8j", 0.2797, 0.5, 0]], "relaxed_in": "r²SCAN", "starting_structure": "a calculated one from the Alexandria database"}, "values": {"unscreened_plasma_energy_of_free_electrons_eV": 4.37, "least_unscreened_plasma_energy_over_polarisations_eV": 4.07, "polarisation_of_plasmon_and_onset": "none, as they are those of the mean ε", "lowest_plasmon_eV": 17.55, "interband_onset_eV": null, "reflectance_percent": {"450 nm": 51, "550 nm": 49, "633 nm": 51, "650 nm": 51}, "permittivity_at_633_nm": {"ε1": 0.36, "ε2": 17}, "interband_ε2": {"0.5 eV": 66, "0.75 eV": 48, "1 eV": 40, "1.25 eV": 32, "1.5 eV": 23, "2 eV": 17, "3 eV": 17, "5 eV": 12}, "colour_CIELAB": {"L*": 76, "a*": 1, "b*": -1, "C*": 1}, "sunlight_absorbed_by_an_opaque_piece_percent": 41, "daylight_through_a_10_nm_film_percent": 25, "width_of_hyperbolic_range_eV": 0.0, "absorption_of_a_small_sphere_in_water_um2_per_um3": {"400 to 700 nm": 14, "700 to 1350 nm": 5.6}, "mean_interband_ε2_from_800_to_2500_nm": 41}, "ground_state": {"method": "r²SCAN", "program": "dft", "energy_above_hull_meV_per_atom": 8, "magnetic_order": "none"}, "notes_on_the_results": {"notes": ["The free electrons' plasma energy is 4.37 eV (4.5 across c and 4.1 along c). The mean ε₁ first rises through zero at 1.93 eV, but with an ε₂ of 17 that is too damped to count as a plasmon. The lowest zero that is sharp, or has little loss, is the plasmon at 17.55 eV.", "The mean ε₂ of the transitions between bands is already over 1 at 0.3 eV, the lowest energy that is looked at, so no onset is given. A clear window, in which it stays under 1 just above the plasmon, is looked for only where the plasmon lies under 5 eV.", "At 633 nm, by axis, ε is −1.0 + 19i across c and 3.1 + 14i along c. Depending on the polarisation, it reflects 54% across c and 44% along c, a contrast of 9 points by the unrounded values.", "The absorption of a small sphere of it in water has no strong, clear peak between 0.5 and 5 eV, but rises to 43 μm² per μm³ by 5 eV. The sphere's plasmon needs ε₁ near −3.5 and a small ε₂.", "From 3.26 eV to 3.70 eV, ε₁ is negative for one polarisation and positive for another, and that is the widest of several such stretches. But to count as hyperbolic it has to be larger in size than ε₂ in both, and no such range is 0.05 eV wide. Within that stretch it comes nearest at 3.44 eV, where ε is −1.7 + 16i across c and 1.5 + 15i along c."]}, "run_times": {"this_property": ["r²SCAN single point with independent-particle optics (13 atoms, 320 k-points, 80-point k-mesh for the optics, 136 bands, k·p interpolation between the k-points): 80 s on 4 vCPUs (AMD EPYC)."]}}